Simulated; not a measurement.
{"formula": "NiPtZn2", "space_group": "P4/mmm", "property": "Bader charges", "method": {"name": "r²SCAN, with Bader's analysis of the density", "program": "our DFT code", "known_error": "In our tests on over 100 crystals, our DFT code's and VASP's mean charges of an element differed by 0.01 e in the median, and by about 0.3 e at most, in perchlorates, where our DFT code's match a calculation with all the electrons."}, "notes": ["A Bader charge is not an oxidation state: in a salt it's usually smaller, and in an alloy it also counts how the atoms share the space.", "Our own script averages the atoms' charges, and gives any maximum of the density on a bond between two like atoms of a non-metal or metalloid to those atoms.", "Electrons between the atoms, as in an electride, count as an atom's unless the density has a maximum there.", "The values leave out spin–orbit coupling."], "caution": "The crystal's structure or ground state is in some doubt; see the notes after the results.", "values": {"mean_charges_e": {"Ni": -0.03, "Pt": -0.92, "Zn": 0.47}, "mean_basin_volumes_Å3": {"Ni": 11.9, "Pt": 18.6, "Zn": 10.7}}, "structure": {"cell": {"a": 3.866, "c": 3.473}, "sites": [["Ni", "1a", 0, 0, 0], ["Pt", "1c", 0.5, 0.5, 0], ["Zn", "2e", 0, 0.5, 0.5]], "relaxed_in": "r²SCAN", "starting_structure": "a calculated one from the Alexandria database"}, "ground_state": {"method": "r²SCAN", "program": "our DFT code", "energy_above_hull_meV_per_atom": 12, "magnetic_order": "none"}, "repeats": [{"of": "Bader's analysis", "report": ["The program critic2 divided VASP's r²SCAN density of our DFT code's structure among the atoms by Bader's method.", "Bader charges, in e, as each element's mean: Ni −0.04, Pt −0.91 and Zn +0.48."]}], "notes_on_the_results": {"notes": ["The remaining notes are on the crystal's structure and ground state.", "The crystal lies 12 meV per atom above another structure of this formula, one from OQMD in space group I4/mmm."]}, "run_times": {"this_property": ["Our DFT code, r²SCAN single point with Bader charges (4 atoms, 4,056 k-points): 22 s on 4 vCPUs (AMD EPYC)."]}}